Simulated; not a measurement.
{"formula": "CaMgSn", "space_group": "P-62m", "property": "band gap", "method": {"name": "HSE06, without phonons or spin–orbit coupling, but for the values that name the coupling", "program": "dft"}, "notes": ["The change that spin–orbit coupling makes to the gap is from HSE06 made self-consistent with it.", "In our tests on 16 gaps under 4 eV, HSE06 with the coupling was 0.2 eV narrower than measured on average, and it can be 1 eV narrower in an ionic crystal."], "caution": "Some of these results are doubtful; see the notes after them.", "values": {"band_gap_eV": 0.14, "gap_type": "direct", "valence_top_at": "Γ", "conduction_bottom_at": "Γ", "least_direct_gap_eV": 0.14, "band_gap_with_spin_orbit_eV": 0.0}, "structure": {"cell": {"a": 7.677, "c": 4.716}, "sites": [["Ca", "3f", 0.4271, 0, 0], ["Mg", "3g", 0.7511, 0, 0.5], ["Sn", "1a", 0, 0, 0], ["Sn", "2d", "1/3", "2/3", 0.5]], "relaxed_in": "r²SCAN", "starting_structure": "a calculated one from the Open Quantum Materials Database"}, "ground_state": {"method": "r²SCAN", "program": "dft", "energy_above_hull_meV_per_atom": 0, "band_gap_eV": 0.0, "band_gap_with_spin_orbit_eV": 0.0, "magnetic_order": "none"}, "notes_on_the_results": {"notes": ["With the coupling, any gap is under 0.05 eV.", "The remaining notes are on the crystal's structure and ground state.", "The ground state's bands, in r²SCAN, touch or overlap only slightly, and that functional can close a real gap."], "on_the_method": {"known_error": "In our tests on 27 semiconductors to which it gave under 1 eV, HSE06 missed the measured gap by 0.2 eV on average."}}, "run_times": {"this_property": ["HSE06 single point with band energies, 6 runs (9 atoms): from 25 s (45 k-points, bands at 3 k-points) to 55 s (96 k-points, bands at 3 k-points) on 16 vCPUs (AMD EPYC), summing to 4.0 min.", "HSE06+SOC single point (9 atoms, 45 k-points): 3.4 min on 16 vCPUs (AMD EPYC).", "Together these used 2.0 vCPU-hours."]}}